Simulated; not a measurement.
{"material": "amorphous Zn₇₈Ga₁₂Al₁₀ oxide", "nominal_atomic_percent": {"Al": 4.74, "Ga": 5.69, "O": 52.61, "Zn": 36.97}, "how_its_cells_were_made": "The learned potential PET-MAD-S 1.6 cooled 6 melts of about 97 atoms (starting temperature 2300 to 2700 K) at 51 to 59 K/ps, with its pressure corrected to DFT's, to 45% of their starting temperature, and then to 300 K in a few ps. VASP, in r²SCAN+rVV10 without spin, then relaxed each glass's atoms and volume at 0 K. Springs kept the hot anions from pairing. So fast a quench leaves more disorder than a real glass has, and the composition may really crystallise or unmix.", "cell": "Number 4 of 6. One cell's values scatter about the glass's.", "atoms_in_the_cell": {"Al": 4, "Ga": 6, "O": 51, "Zn": 36}, "structure": {"method": "A learned potential's quench, last relaxed in r²SCAN+rVV10 by our DFT code.", "cubic_cell_side_angstrom": 10.484, "positions_angstrom": {"Al": [[6.02, 4.26, 1.58], [9.18, 0.57, 10.22], [9.25, 1.97, 5.13], [2.84, 4.35, 1.63]], "Ga": [[7.45, 5.2, 6.98], [2.69, 6.79, 9.79], [10.41, 4.68, 6.63], [3.97, 9.69, 6.94], [2.84, 6.84, 4.21], [7.78, 9.92, 4.91]], "O": [[5.9, 5.62, 2.74], [4.41, 3.56, 1.49], [2.57, 0.23, 7.62], [1.38, 7.94, 4.1], [7.08, 4.94, 5.24], [2.54, 0.02, 4.65], [2.91, 3.1, 7.55], [1.91, 2.88, 5.02], [9.16, 6.03, 7.08], [9.72, 1.91, 3.42], [2.93, 5.75, 2.68], [4.71, 0.95, 3.01], [2.04, 5.16, 0.2], [7.11, 3.06, 2.26], [1.13, 10.38, 1.85], [5.51, 0.06, 0.42], [4.51, 7.05, 0.04], [6.67, 9.22, 3.64], [0.36, 3.61, 8.04], [2.91, 1.52, 10.41], [8.57, 10.2, 1.17], [3.95, 5.75, 5.27], [9.35, 5.16, 10.23], [9.9, 4.64, 2.67], [3.31, 8.06, 6.46], [7.57, 1.31, 5.1], [5.45, 1.95, 8.28], [3.91, 8.21, 3.25], [7.98, 9.08, 6.53], [9.55, 3.68, 5.36], [3.12, 5.86, 8.25], [10.47, 10.08, 9.56], [10.23, 1.04, 6.29], [0.27, 8.78, 6.82], [0.93, 7.2, 8.93], [2.57, 8.69, 10.1], [1.78, 3.06, 2.09], [8.13, 0.64, 8.84], [7.76, 3.68, 7.95], [5.21, 9.31, 8.38], [8.7, 6.95, 4.24], [5.21, 10.47, 5.86], [6.22, 6.4, 7.71], [10.3, 7.57, 1.36], [9.78, 2.16, 0.27], [1.29, 5.63, 5.9], [6.4, 4.71, 10.43], [7.99, 7.73, 9.32], [9.54, 9.6, 4.23], [4.98, 2.87, 4.94], [6.86, 7.78, 1.34]], "Zn": [[9.59, 6.61, 9.0], [4.52, 6.87, 1.95], [3.53, 1.66, 8.67], [6.29, 0.37, 9.11], [2.3, 9.43, 3.05], [7.09, 7.22, 3.18], [4.45, 6.56, 7.03], [9.33, 7.68, 5.98], [6.22, 3.47, 9.07], [4.44, 9.06, 10.24], [2.86, 4.29, 5.99], [10.16, 7.74, 3.29], [5.37, 4.73, 4.44], [9.28, 3.54, 9.24], [0.89, 8.97, 0.52], [4.27, 1.51, 1.23], [0.86, 9.89, 5.33], [8.62, 8.2, 0.6], [1.27, 1.67, 0.86], [5.78, 1.8, 6.36], [6.66, 9.76, 1.73], [3.33, 1.78, 4.29], [1.64, 7.14, 7.06], [2.05, 4.28, 8.84], [4.76, 9.75, 4.11], [0.13, 5.57, 1.08], [9.85, 0.17, 2.64], [9.37, 10.22, 7.58], [0.69, 3.41, 3.64], [6.46, 6.61, 10.07], [6.82, 8.3, 7.86], [1.43, 1.96, 6.8], [1.44, 9.34, 8.48], [6.24, 2.03, 3.63], [9.01, 3.05, 1.87], [8.64, 4.98, 4.11]]}}, "density": {"method": "The volume that VASP's r²SCAN+rVV10 gave after the learned potential's quench.", "known_error": "It was 4% from the measured density (root mean square) in 45 oxide glasses and dense films.", "g_per_cm3": 5.33}, "thermal_conductivity": {"method": "Calculated by the harmonic theory of Allen and Feldman, in r²SCAN+rVV10 without spin, by our plane-wave PAW DFT code. That relaxed the cell's atoms again at its volume, to 0.003 eV/Å, and found its force constants by perturbation theory, at 500 eV and Γ. They were interpolated to 4×4×4 wavevectors, with the long-ranged forces of the Born charges. A mode's diffusivity sums its couplings to the others by the heat flux, and we gave that sum's delta function a Gaussian's standard deviation of 1 meV, which is four spacings of the lower half of the modes. The modes have Bose–Einstein statistics, and the structure is frozen at every temperature. Anharmonicity, the long free paths of sound waves, any electrons' heat and a film's interfaces are left out.", "known_error": "It usually reads low, and it failed its check on films. For about 55 bulk oxide glasses at room temperature, it gave a median 0.8 of the measured value, and 0.65 to 1.1 for eight in ten. About a quarter of those were measured as diffusivities, which we multiplied by our own heat capacities. For 19 oxide and nitride films the median was 0.8 too, but that range was 0.5 to 1.6, and it predicted the changes between one laboratory's films no better than assuming none. In–Zn and In–Ga–Zn oxides read 0.45 to 0.75, and no oxide of Hf or Zr could be checked. Other temperatures are nearly unchecked, and the cold values can be much lower still, as Si₃N₄'s was at 100 K.", "at_300_k_w_per_m_k": 0.773, "along_x_y_and_z_at_300_k_w_per_m_k": [0.783, 0.735, 0.8], "by_temperature_w_per_m_k": {"100 K": 0.469, "150 K": 0.595, "200 K": 0.678, "250 K": 0.734, "300 K": 0.773, "400 K": 0.819, "500 K": 0.845, "600 K": 0.859}}, "dielectric_response": {"method": "Perturbation theory in r²SCAN+rVV10 by our DFT code, on a shifted 2×2×2 mesh, with the ions' part from the harmonic modes at Γ. One soft mode can dominate that part in a cell.", "known_error": "These weren't themselves checked against measurements. In 356 oxide cells both constants were a median 2% above those of a method in VASP, whose static constant erred by about 25% against measured oxides. That one was 1.6 to 1.8 times too high for five of nine films with much La or Zr, and only 0.4 to 0.6 of the four highest measured constants, those of Nb₂O₅, SrTa₂O₆, LaLuO₃ and a bismuth borate.", "electronic_dielectric_constant": 3.97, "static_dielectric_constant": 12.4, "mean_born_charges_e": {"Al": 2.66, "Ga": 2.84, "O": -2.02, "Zn": 2.09}}, "run_times": ["r²SCAN+rVV10 relaxation, perturbation theory with a field and Allen–Feldman sums in our DFT code (97 atoms): 455 s on 16 vCPUs (AMD EPYC)."]}